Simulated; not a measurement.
{"formula": "AgCuS", "space_group": "Pnma", "property": "point defect", "of": {"defect": "Sm on Ag's site"}, "method": {"name": "r²SCAN supercell at one k-point, searched from several starting structures in PBEsol, corrected for its size, and set against HSE06's band edges, with the 4f electrons of Sm held in the core, as many as Sm³⁺ has", "program": "VASP 6.6.1, with our DFT code for the band edges and the permittivity, and pydefect 0.10.1 for the correction", "known_error": "This sort of defect wasn't checked systematically, but donors' levels deeper than 0.1 eV were 0.4 eV from measured ones on average, and anion vacancies' 0.6 eV; any level at which the 4f shell of Sm gains or loses an electron is missing, and so is any charge that needs one; formation energies were 0.5 eV off for Schottky and Frenkel pairs, nearly all in halides, and a like calculation of neutral oxygen vacancies was 0.8 eV off."}, "notes": ["Charges from +2 to 0 were calculated, in a supercell of 48 atoms whose images lie 10.3 Å apart. There, at one mean-value k-point, away from Γ, VASP relaxed eleven defect structures with PBEsol, and then, with r²SCAN, the best at each charge that the defect held. A relaxation stops, often at its first step in the second functional, once it is predicted to gain under 4 meV more in the first or 8 meV in the second, and that gain is counted. One that runs out of steps may have up to 50 meV left. The size correction (after Kumagai and Oba) uses a static permittivity of 12 to 22 by axis.", "Aligned by the mean electrostatic potential, HSE06's valence-band top lies 0.68 eV below r²SCAN's, and its conduction-band bottom 0.12 eV below r²SCAN's, whose gap is 0.66 eV with the supercell's settings. Unless it is said below, a deep level stays put while those edges move, so its depth changes by that edge's shift.", "Only the nearest neighbours are listed, so longer bonds may be left out.", "The remaining notes are on the crystal's structure and ground state.", "A measured crystal that otherwise matches it is reported with a distortion to a lower symmetry, which the calculated one lacks.", "r²SCAN puts Cu's and Ag's filled d levels too high, so such a compound's gap is typically 0.6 to 1.1 eV too narrow, and can close."], "caution": "Some of these results are doubtful; see the notes after them.", "structure": {"cell": {"a": 8.156, "b": 3.98, "c": 6.577}, "sites": [["Ag", "4c", 0.0127, 0.25, 0.1787], ["Cu", "4c", 0.24, 0.25, 0.8015], ["S", "4c", 0.2268, 0.25, 0.4519]], "relaxed_in": "r²SCAN", "starting_structure": "a measured one from the Crystallography Open Database"}, "values": {"host_band_gap_eV": 1.22, "stable_charges": [2, 1, 0], "further_charges_may_be_stable": true, "transition_levels": [{"charges": "+2/+1", "above_valence_band_eV": 0.7, "below_conduction_band_eV": 0.52}, {"charges": "+1/0", "above_valence_band_eV": 0.97, "below_conduction_band_eV": 0.25}], "formation_energy_with_fermi_level_at_valence_band_top_eV": {"+2": 1.93, "+1": 2.63, "0": 3.6}, "formation_energy_with_fermi_level_in_mid_gap_eV": 3.15, "growth_for_these_energies": {"favours_the_defect": "most", "chemical_potentials_from_elements_at_0_K_eV": {"Sm": -5.48, "Ag": 0.0}, "in_equilibrium_with": ["the phases into which the crystal would decompose, in its place", "elemental Ag", "solid Cu₃S₂ (structure by analogy)", "solid CuS from our own calculations", "solid SmCuS₂ from the Materials Project"]}, "unpaired_electrons_outside_4f_shells": {"+2": 0, "+1": 1, "0": 0}}, "ground_state": {"method": "r²SCAN", "program": "our DFT code", "energy_above_hull_meV_per_atom": 17, "magnetic_order": "none"}, "notes_on_the_results": {"notes": ["At a charge of +1 the electron has a wide orbital made of the band's own states, so that electron's energy is counted from the conduction-band bottom, and moves with it from r²SCAN to HSE06.", "At a charge of +2, it has 4 S at 2.67 to 2.83 Å and 5 Cu at 2.96 to 3.22 Å, where Ag had 2 S at 2.50 Å and 5 Cu at 2.87 to 3.10 Å, and lies 0.4 Å off the site. At a charge of +1, with one unpaired electron, it has 4 S at 2.68 to 2.86 Å, 5 Cu at 2.95 to 3.23 Å and 1 Ag at 3.27 Å, where Ag had 2 S at 2.50 Å, 5 Cu at 2.87 to 3.10 Å and 1 Ag at 3.09 Å, and lies 0.4 Å off the site. At a charge of 0, it has 4 S at 2.71 to 2.81 Å, 4 Cu at 2.95 to 3.26 Å and 2 Ag at 3.29 Å, where Ag had 2 S at 2.50 Å, 4 Cu at 2.87 to 2.95 Å and 2 Ag at 3.09 Å, and lies 0.4 Å off the site, and one Cu atom has moved 0.8 Å away from the defect's site.", "The competing phases have Sm only as trivalent, so a real phase with another valence could raise the defect's least cost. These energies put the crystal 17 meV per atom above its competing phases of other formulas, which is within the functional's error, so it is taken as level with them, which narrows the chemical potentials' range or fixes them.", "The following capture's numbers are only for information, and aren't settled, since a carrier has a wide orbital, which so small a cell confines. At a charge of +1 the defect can capture a hole from the valence-band top, which frees 0.70 eV. The atoms then move, by 7.0 amu^½ Å in mass-weighted distance, and give 0.15 eV to phonons, so the emission peaks at 0.55 eV. By the forces that set off that motion, the phonons' mean energy is 15 meV, and so the Huang–Rhys factor is 10. That makes the band 0.11 eV wide at half its height in the cold, and 0.21 eV at 300 K. The two states' parabolas cross 0.50 eV up, which is the classical barrier to capture without light. Any error in HSE06's gap passes into these energies.", "The 4f electrons of Sm are held in the core, so any band edge, level or trapping that they would bring is left out. No run was made at a negative charge, since the search stops where PBEsol shows no level of the defect's own for more electrons, so such a state isn't ruled out.", "The remaining notes are on the crystal's structure and ground state.", "The crystal's relaxation began in space group Pmc2_1 with 12 atoms in the primitive cell, and ended within 0.03 Å of the higher symmetry of space group Pnma."]}, "run_times": {"this_property": ["Our DFT code, r²SCAN single point (12 atoms, 54 k-points): 10 s on 4 vCPUs (AMD EPYC).", "Our DFT code, HSE06 single point with band energies (12 atoms, 72 k-points, bands at 2 k-points): 2.3 min on 16 vCPUs (AMD EPYC).", "Our DFT code, r²SCAN single point with band energies (12 atoms, 108 k-points, bands at 4 k-points): 13 s on 4 vCPUs (AMD EPYC).", "Our DFT code, r²SCAN DFPT Γ-point phonons, permittivity and Born charges with their ground state (12 atoms, 200 k-points, further k-points of its own for the field's response): 2.1 min on 16 vCPUs (AMD EPYC).", "pydefect, finite-size charge corrections, 10 runs: 3 to 4 s each on 4 vCPUs (AMD EPYC), summing to 38 s.", "Its runs, timed or not, include those on the perfect crystal, and any on an element, but not those behind its hull of competing phases."]}}